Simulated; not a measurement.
{"formula": "PbSn2I6", "space_group": "R-3m", "property": "electric field gradients and quadrupole couplings", "method": {"name": "r²SCAN+rVV10", "program": "dft", "known_error": "In our tests on 74 crystals, 83 quadrupole couplings of various elements lay typically 10% from the measured ones, and within 25% four times in five, though small ones can be far off."}, "notes": ["The gradients are for atoms at rest. Vzz is the tensor's principal value of largest size. A coupling is the size of eQVzz/h, for the isotope's tabulated quadrupole moment Q (Stone, IAEA, INDC(NDS)-0833, 2021). A site's number counts its element's sites in the structure's order.", "Spin–orbit coupling is left out, which can move the gradients at and beside Pb, Sn and I. In our tests it moved some heavy elements' by next to nothing, and Bi's in Bi₂Se₃ by over half.", "We haven't compared a gradient at Pb with measurement, so the known error doesn't cover it.", "The remaining notes are on the crystal's structure and ground state.", "Without spin–orbit coupling, the gap in r²SCAN+rVV10 of a halide of Tl or Pb is typically about 10% too narrow.", "With spin–orbit coupling a gap in r²SCAN+rVV10 is usually too narrow, so it needn't be nearer the real one than the gap without."], "structure": {"cell": {"a": 4.501, "c": 63.421}, "sites": [["Pb", "3a", 0, 0, 0], ["Sn", "6c", 0, 0, 0.4449], ["I", "6c", 0, 0, 0.0825], ["I", "6c", 0, 0, 0.1926], ["I", "6c", 0, 0, 0.3031]], "relaxed_in": "r²SCAN+rVV10", "starting_structure": "a calculated one, made by putting other elements into a structure from the Materials Project or the Crystallography Open Database and relaxing it with the learned potential PET-OMat"}, "values": {"sites": {"Pb": {"Vzz_1e21_V_per_m2": 0.75, "asymmetry": 0.0}, "Sn": {"Vzz_1e21_V_per_m2": 0.84, "asymmetry": 0.0}, "I1": {"Vzz_1e21_V_per_m2": 1.2, "asymmetry": 0.0, "Vzz_axis": "along c", "isotope": "127I", "quadrupole_coupling_size_MHz": 20.0, "highest_NQR_line_MHz": 6.0}, "I2": {"Vzz_1e21_V_per_m2": 1.25, "asymmetry": 0.0, "Vzz_axis": "along c", "isotope": "127I", "quadrupole_coupling_size_MHz": 20.8, "highest_NQR_line_MHz": 6.24}, "I3": {"Vzz_1e21_V_per_m2": 3.48, "asymmetry": 0.0, "Vzz_axis": "along c", "isotope": "127I", "quadrupole_coupling_size_MHz": 58.0, "highest_NQR_line_MHz": 17.4}}}, "ground_state": {"method": "r²SCAN+rVV10", "program": "dft", "energy_above_hull_meV_per_atom": 0, "magnetic_order": "none"}, "notes_on_the_results": {"notes": ["By Löwdin's projections, I1's p orbital along the axis of Vzz holds 1.75 electrons, and the two across it 1.74 each on average; I2's p orbital along the axis of Vzz holds 1.75 electrons, and the two across it 1.74 each on average; I3's p orbital along the axis of Vzz holds 1.75 electrons, and the two across it 1.75 each on average. These counts move charge from anions to cations, so they compare only between sites with like neighbours, and to about 0.03 electron. In our tests an imbalance of under 0.2 electron followed the gradient poorly."]}, "run_times": {"this_property": ["r²SCAN+rVV10 single point with electric field gradients (9 atoms, 128 k-points): 38 s on 4 vCPUs (Intel Xeon).", "r²SCAN+rVV10 single point (9 atoms, 128 k-points): 49 s on 4 vCPUs (Intel Xeon).", "Together these used 5.8 vCPU-minutes."]}}